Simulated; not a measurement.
{"formula": "MnSeS", "space_group": "R3m", "property": "lattice thermal conductivity", "of": {"temperature_K": 300}, "method": {"name": "the phonons' Boltzmann equation with three-phonon, four-phonon and isotope scattering but none by spins, and wave-like tunnelling between branches, on forces from r²SCAN+rVV10", "program": "The DFT code, phono3py 4.13 and FourPhonon 1.3, with our own scripts for the force constants", "known_error": "In our test of r²SCAN+rVV10 near 300 K on 14 crystals of layers or chains, and none of molecules, it was typically a factor of 1.4 from the measured value, and mostly too high. None of those was a metal or a magnet, or held hydrogen."}, "notes": ["Se and S are ordered here on sites with like surroundings, over which a real sample may mix them at random. The conductivity is the ordered model's. Scattering by disorder is left out, so the disordered alloy's may be several times lower, above all where it mixes unlike masses.", "The conductivity is a mean over directions, for the perfect lattice as it is at 0 K, whether or not that survives to this temperature.", "The force constants were fitted to the forces in 62 randomly displaced supercells, without the long-range forces of Born charges, for which the crystal's gap in r²SCAN+rVV10 is too narrow.", "Across weak bonds the value is the least sure: in three layered crystals, other random supercells moved it by 11 to 24%, and the ratio of the best direction to the worst by up to 37%.", "The strongest bonds set the cubic forces' share, which says little of a loosely held atom.", "The carriers' medians are weighted by the heat that each mode carries, and that of the free path needn't be the product of the other two. These medians follow whichever modes still carry the heat, so more scattering can raise them.", "The carriers' speed along a direction is only its part that way, and the figures that name no direction are of the mean.", "Branches are counted from the lowest at each wavevector.", "The phonons' mesh has 6,615 wavevectors, and a listed mode's share of the heat is that of all its equivalent wavevectors together. The modes nearest Γ also stand for the longer waves that the mesh misses, so their shares, and those of the lowest frequencies, depend on the mesh.", "The grains' walls are taken to scatter every phonon. The values by axis within one grain include tunnelling.", "The heat capacity and the diffusivity too are the vibrations' alone.", "Wavevectors q are in the reciprocal axes of the conventional cell.", "The remaining notes are on the crystal's structure and ground state.", "A non-collinear magnetic order, of which none was calculated, may be lower.", "r²SCAN+rVV10 can choose the wrong magnetic order, or give one to a crystal that really has none."], "caution": "Some of these results are doubtful; see the notes after them.", "values": {"conductivity_W_per_m_K": 26, "conductivity_by_axis_W_per_m_K": {"a": 37, "b": 37, "c": 2.4}, "isotopically_pure_conductivity_W_per_m_K": 27, "conductivity_in_100_nm_grains_W_per_m_K": 14, "conductivity_by_axis_within_one_100_nm_grain_W_per_m_K": {"a": 20, "b": 20, "c": 1.1}, "frequency_below_which_heat_is_carried_in_100_nm_grains_cm-1": {"50%": 86, "90%": 136}, "percent_of_heat_by_the_lowest_three_branches_in_100_nm_grains": 93, "lattice_thermal_diffusivity_mm2_per_s": 14, "isochoric_heat_capacity_MJ_per_m3_K": 1.89, "heat_carriers": {"median_free_path_nm": 77, "median_speed_km_per_s": 2.8, "median_lifetime_ps": 21, "percent_of_heat_capacity_that_carries_half_the_heat": 4.2}, "heat_carriers_along_the_best_direction": {"median_speed_km_per_s": 2.4, "median_lifetime_ps": 21, "percent_of_heat_capacity_that_carries_half_the_heat": 2.7}, "heat_carriers_along_the_worst_direction": {"median_speed_km_per_s": 1.4, "median_lifetime_ps": 39, "percent_of_heat_capacity_that_carries_half_the_heat": 0.2}, "frequency_below_which_heat_is_carried_cm-1": {"50%": 72, "90%": 124}, "percent_of_heat_by_frequency_cm-1": {"0 to 20": 5, "20 to 40": 15, "40 to 60": 19, "60 to 80": 18, "80 to 100": 19, "100 to 120": 12, "120 to 140": 6, "140 to 160": 1, "over 160": 4}, "percent_of_heat_by_branch": {"1": 25, "2": 35, "3": 35, "4": 1, "5": 1, "6": 0, "7 to 9": 3}, "modes_that_carry_the_most_heat": [{"branch": 3, "at": "q = (1/21, 0, 0)", "equivalent_wavevectors": 6, "frequency_cm-1": 27, "speed_km_per_s": 5.0, "lifetime_ps": 120, "percent_of_heat": 1.9}, {"branch": 3, "at": "q = (0, 1/21, 1/5)", "equivalent_wavevectors": 6, "frequency_cm-1": 28, "speed_km_per_s": 4.9, "lifetime_ps": 140, "percent_of_heat": 1.7}, {"branch": 2, "at": "q = (1/21, 0, 0)", "equivalent_wavevectors": 6, "frequency_cm-1": 17, "speed_km_per_s": 3.1, "lifetime_ps": 230, "percent_of_heat": 1.4}, {"branch": 3, "at": "q = (1/21, 1/21, 1/5)", "equivalent_wavevectors": 12, "frequency_cm-1": 46, "speed_km_per_s": 4.6, "lifetime_ps": 77, "percent_of_heat": 1.3}, {"branch": 3, "at": "q = (1/21, 0, 1/5)", "equivalent_wavevectors": 6, "frequency_cm-1": 28, "speed_km_per_s": 4.9, "lifetime_ps": 110, "percent_of_heat": 1.3}, {"branch": 3, "at": "q = (1/21, 1/21, 2/5)", "equivalent_wavevectors": 12, "frequency_cm-1": 47, "speed_km_per_s": 4.5, "lifetime_ps": 68, "percent_of_heat": 1.0}, {"branch": 2, "at": "q = (1/21, 0, 1/5)", "equivalent_wavevectors": 6, "frequency_cm-1": 18, "speed_km_per_s": 3.1, "lifetime_ps": 220, "percent_of_heat": 1.0}, {"branch": 2, "at": "q = (0, 1/21, 1/5)", "equivalent_wavevectors": 6, "frequency_cm-1": 17, "speed_km_per_s": 3.0, "lifetime_ps": 170, "percent_of_heat": 0.8}], "heat_capacity_weighted_anharmonic_linewidth_percent_of_frequency": 0.41, "cubic_forces_at_classical_thermal_displacements_percent_of_harmonic": 18, "four_phonon_percent_of_heat_carrying_phonons_scattering": 8, "tunnelling_percent_of_conductivity": 0}, "structure": {"cell": {"a": 3.421, "c": 17.693}, "sites": [["Mn", "3a", 0, 0, 0], ["Se", "3a", 0, 0, 0.2501], ["S", "3a", 0, 0, 0.7381]], "relaxed_in": "r²SCAN+rVV10", "starting_structure": "a calculated one from the Alexandria database"}, "ground_state": {"method": "r²SCAN+rVV10", "program": "dft", "energy_above_hull_meV_per_atom": 8, "magnetic_order": "antiferromagnetic"}, "notes_on_the_results": {"notes": ["The forces are those of the antiferromagnetic state that was calculated, at 0 K. Its spins then have less symmetry than the crystal, so the fit averages the force constants over their domains, and misses the harmonic forces by 7.3%. Heat that the spins carry is left out, and so is their scattering of phonons. That scattering would lower the lattice's part, above all where the spins are disordered. In our test at 300 K, MnF₂, MnO and MnTe, and NiO and Fe₂O₃ with a U, came out at 0.7 to 1.4 times their measured conductivities, but Cr₂O₃ at 3.4 times.", "The conductivity would be 12% higher without four-phonon scattering, and 21% lower in the relaxation-time approximation.", "Our own correction for the longest sound waves, which phono3py's mesh samples poorly, gives 4% of the conductivity.", "By the fitted force constants, the lowest optical mode at Γ is 186 cm⁻¹, moving the atoms mostly perpendicular to c, with 51% of its kinetic energy on Se, 29% on S and 20% on Mn; and the lowest mode of the waves that double the cell, at q = (0, 0, 3/2), is 23 cm⁻¹, moving the atoms mostly perpendicular to c, with 48% of its kinetic energy on Se, 33% on Mn and 19% on S. Under 40 cm⁻¹ the fit can be off by tens of cm⁻¹, and can hide a weak instability. A mode can be low because its atoms are heavy, so these shares needn't show which atom is held most loosely.", "A separate calculation of its harmonic spectrum, by frozen waves, found no imaginary mode at its own wavevectors.", "The remaining notes are on the crystal's structure and ground state.", "The crystal's relaxation began in space group Cm with 3 atoms in the primitive cell, and ended within 0.03 Å of the higher symmetry of space group R3m.", "In its magnetic order, a distortion strains the crystal by up to 0.4% and shifts atoms by up to 0.02 Å, which is averaged out in the structure that is given.", "Calculated moments can open a gap as narrow as this crystal's in one that is really a metal, as r²SCAN's do in TaSe₂, though a real gap may also be wider."]}, "run_times": {"this_property": ["Drawing of randomly displaced supercells: 1 s on 4 vCPUs (AMD EPYC).", "r²SCAN+rVV10 single point, 66 runs (spin-polarised): from 33 s (36 atoms, 24 k-points) to 2.5 min (60 atoms, 54 k-points) on 16 vCPUs (AMD EPYC), summing to 66 min.", "phono3py and FourPhonon, phonon Boltzmann transport with three-phonon scattering and randomly sampled four-phonon processes, after a fit of force constants to given forces (3 atoms, 6,615 three-phonon q-points): 5.4 min on 16 vCPUs (Intel Xeon).", "Together these used 19 vCPU-hours."]}}